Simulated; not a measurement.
{"formula": "MgHf2Zn6", "space_group": "P6/mmm", "property": "plasma frequency and Fermi velocity", "method": {"name": "r²SCAN", "program": "The DFT code and BoltzTraP2 26.3.1", "known_error": "In our tests on 28 metals, its plasma frequencies missed the measured ones by 13% in the median and were mostly too high, most of all in the magnets Fe and FeSn, at 1.7 and 2.6 times the measured."}, "notes": ["BoltzTraP2 interpolated the bands from 792 irreducible k-points. The sums over the Fermi surface are at 300 K, without spin–orbit coupling. The plasma frequency is Drude's, unscreened. All electrons are taken to have one mean free path λ, which isn't calculated. Correlations that make electrons heavier are left out.", "These are the figures of the magnetic order that is given, and can change much with that order."], "caution": "The crystal's structure or ground state is in some doubt; see the notes after the results.", "values": {"plasma_frequency_eV": 4.08, "rms_fermi_velocity_1e5_m_per_s": 5.73, "resistivity_times_mean_free_path_1e-16_ohm_m2": 18.4, "lowest_plasma_frequency_eV": 3.41, "highest_plasma_frequency_eV": 5.15, "resistivity_times_mean_free_path_along_best_axis_1e-16_ohm_m2": 11.1, "resistivity_times_mean_free_path_along_worst_axis_1e-16_ohm_m2": 27.3}, "structure": {"cell": {"a": 7.464, "c": 3.08}, "sites": [["Mg", "1a", 0, 0, 0], ["Hf", "2c", "1/3", "2/3", 0], ["Zn", "6k", 0.3346, 0, 0.5]], "relaxed_in": "r²SCAN", "starting_structure": "a calculated one from the Alexandria database"}, "ground_state": {"method": "r²SCAN", "program": "dft", "energy_above_hull_meV_per_atom": 37, "magnetic_order": "antiferromagnetic", "kind_of_order_is_decided_in_this_method": false}, "notes_on_the_results": {"notes": ["The plasma frequency is 3.41 eV in the ab plane and 5.15 along c, with a root mean square of 4.08. On their own k-mesh, these sums have 0.32 states per eV and atom at the Fermi level.", "The resistivity times λ is 27.3 × 10⁻¹⁶ Ω m² in the ab plane and 11.1 along c, with a harmonic mean of 18.4.", "The remaining notes are on the crystal's structure and ground state.", "The magnetic order is undecided, since the lowest states are too close to rank with confidence. Only some starts reach its moments, and DFT often gives such a metal moments that the real one lacks, so this one's may not be real."]}, "run_times": {"this_property": ["r²SCAN single point with band energies, 7 runs (9 atoms, 784 k-points, spin-polarised): from 26 s (bands at 132 k-points) to 54 s (bands at 792 k-points) on 16 vCPUs (AMD EPYC), summing to 5.2 min.", "BoltzTraP2, band interpolation and Boltzmann transport, 4 runs (9 atoms): from 11 s (14 bands, 64 irreducible k-points) to 18 s (16 bands, 792 irreducible k-points) on 4 vCPUs (Intel Xeon), summing to 55 s.", "Together these used 87 vCPU-minutes."]}}